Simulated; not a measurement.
{"formula": "Pd2PtBi4", "space_group": "R-3m", "property": "Bader charges", "method": {"name": "r²SCAN, with Bader's analysis of the density", "program": "our DFT code", "known_error": "In our tests on over 100 crystals, our DFT code's and VASP's mean charges of an element differed by 0.01 e in the median, and by about 0.3 e at most, in perchlorates, where our DFT code's match a calculation with all the electrons."}, "notes": ["Sites are numbered by element in the order of the structure's list, and are given only where an element's atoms differ by 0.05 e or more.", "A Bader charge is not an oxidation state: in a salt it's usually smaller, and in an alloy it also counts how the atoms share the space.", "Our own script averages the atoms' charges, and gives any maximum of the density on a bond between two like atoms of a non-metal or metalloid to those atoms.", "Electrons between the atoms, as in an electride, count as an atom's unless the density has a maximum there.", "The values leave out spin–orbit coupling."], "values": {"mean_charges_e": {"Pd": -0.44, "Pt": -0.79, "Bi": 0.42}, "charges_of_unlike_sites_e": {"Bi1": 0.33, "Bi2": 0.51}, "mean_basin_volumes_Å3": {"Pd": 20.3, "Pt": 23.2, "Bi": 26.6}}, "structure": {"cell": {"a": 4.537, "c": 28.612}, "sites": [["Pd", "6c", 0, 0, 0.0973], ["Pt", "3a", 0, 0, 0], ["Bi", "6c", 0, 0, 0.2014], ["Bi", "6c", 0, 0, 0.3768]], "relaxed_in": "r²SCAN", "starting_structure": "a calculated one from the Alexandria database"}, "ground_state": {"method": "r²SCAN", "program": "our DFT code", "energy_above_hull_meV_per_atom": 66, "magnetic_order": "none"}, "run_times": {"this_property": ["Our DFT code, r²SCAN single point with Bader charges (7 atoms, 578 k-points): 18 s on 4 vCPUs (AMD EPYC)."]}}